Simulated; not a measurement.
{"formula": "Ni6In2AlSn3", "space_group": "Pmm2", "property": "electric field gradients and quadrupole couplings", "method": {"name": "r²SCAN", "program": "our DFT code", "known_error": "In our tests on 74 crystals, 83 quadrupole couplings of various elements lay typically 10% from the measured ones, and within 25% four times in five, though small ones can be far off."}, "notes": ["The gradients are for atoms at rest. Vzz is the tensor's principal value of largest size. A coupling is the size of eQVzz/h, for the isotope's tabulated quadrupole moment Q (Stone, IAEA, INDC(NDS)-0833, 2021). A site's number counts its element's sites in the structure's order.", "Spin–orbit coupling is left out, which can move the gradients at and beside In and Sn. In our tests it moved some heavy elements' by next to nothing, and Bi's in Bi₂Se₃ by over half.", "The gradient at Ni1, Ni2, Ni3 and Ni4 is less sure than the known error says. In our repeats of gradients over 0.3 × 10²¹ V/m² that passed our other checks, our DFT code's and VASP's sizes differed by over a quarter at 17 of 48 sites of Ni and 12 of 44 of Ir, against 4% of all others."], "structure": {"cell": {"a": 4.273, "b": 5.152, "c": 8.955}, "sites": [["Ni", "1a", 0, 0, 0], ["Ni", "1b", 0, 0.5, 0.4872], ["Ni", "2g", 0, 0.243, 0.2397], ["Ni", "2g", 0, 0.2489, 0.742], ["In", "1c", 0.5, 0, 0.8353], ["In", "1d", 0.5, 0.5, 0.657], ["Al", "1c", 0.5, 0, 0.1599], ["Sn", "1a", 0, 0, 0.4934], ["Sn", "1b", 0, 0.5, 0.9902], ["Sn", "1d", 0.5, 0.5, 0.3156]], "relaxed_in": "r²SCAN", "starting_structure": "a calculated one, made by putting other elements into a structure from the Materials Project or the Crystallography Open Database and relaxing it with the learned potential PET-OMat"}, "values": {"sites": {"Ni1": {"Vzz_1e21_V_per_m2": -4.55, "asymmetry": 0.03, "isotope": "61Ni", "quadrupole_coupling_size_MHz": 17.8, "highest_NQR_line_MHz": 8.91}, "Ni2": {"Vzz_1e21_V_per_m2": -3.9, "asymmetry": 0.15, "isotope": "61Ni", "quadrupole_coupling_size_MHz": 15.3, "highest_NQR_line_MHz": 7.67}, "Ni3": {"Vzz_1e21_V_per_m2": -4.44, "asymmetry": 0.21, "isotope": "61Ni", "quadrupole_coupling_size_MHz": 17.4, "highest_NQR_line_MHz": 8.77}, "Ni4": {"Vzz_1e21_V_per_m2": -4.16, "asymmetry": 0.05, "isotope": "61Ni", "quadrupole_coupling_size_MHz": 16.3, "highest_NQR_line_MHz": 8.16}, "In1": {"Vzz_1e21_V_per_m2": -17.1, "asymmetry": 0.34, "isotope": "115In", "quadrupole_coupling_size_MHz": 319, "highest_NQR_line_MHz": 52.6}, "In2": {"Vzz_1e21_V_per_m2": -18.5, "asymmetry": 0.01, "isotope": "115In", "quadrupole_coupling_size_MHz": 344, "highest_NQR_line_MHz": 57.4}, "Al": {"Vzz_1e21_V_per_m2": -3.34, "asymmetry": 0.03, "Vzz_axis": "along a", "isotope": "27Al", "quadrupole_coupling_size_MHz": 11.8, "highest_NQR_line_MHz": 3.55}, "Sn1": {"Vzz_1e21_V_per_m2": 42.4, "asymmetry": 0.0}, "Sn2": {"Vzz_1e21_V_per_m2": 41.4, "asymmetry": 0.03}, "Sn3": {"Vzz_1e21_V_per_m2": -15.7, "asymmetry": 0.36}}}, "ground_state": {"method": "r²SCAN", "program": "our DFT code", "energy_above_hull_meV_per_atom": 58, "magnetic_order": "none"}, "notes_on_the_results": {"notes": ["By Löwdin's projections, Al's p orbital along the axis of Vzz holds 0.95 electrons, and the two across it 0.70 each on average. These counts move charge from anions to cations, so they compare only between sites with like neighbours, and to about 0.03 electron. In our tests such counts followed large changes of a gradient, but not always those of about 10%.", "At Ni1, Ni2, Ni3, Ni4, In1, In2, Sn1, Sn2 and Sn3, a coarser mesh of k-points may change the gradient by up to a quarter, or by 0.04 × 10²¹ V/m² where it is small."]}, "run_times": {"this_property": ["Our DFT code, r²SCAN single point with electric field gradients (12 atoms, 990 k-points): 32 s on 16 vCPUs (AMD EPYC).", "Our DFT code, r²SCAN single point with electric field gradients (12 atoms, 448 k-points): 76 s on 4 vCPUs (AMD EPYC).", "Our DFT code, r²SCAN single point (12 atoms, 448 k-points): 1.9 min on 4 vCPUs (AMD EPYC).", "Together these used 21 vCPU-minutes."]}}